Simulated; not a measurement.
{"material": "amorphous SiO₂/largely crystalline HfO₂ with an oxide layer of 75% Mg and 25% Ge", "family": "dipole layers between amorphous silica and largely crystalline hafnia", "design": {"dopant": "Ge", "codopant": "Mg", "share": 75}, "added_cations_1e14_per_cm2": {"Ge": 1.81, "Mg": 5.44}, "method": "Learned potentials made this structure. NEP89 quenched the two films, and PET-MAD relaxed them, and then, with every mass set to 25 u, melted the middle of the stack at 5000 K, held it at 3200 K for 4.5 ps, cooled it to 1400 K in 9 ps and then to 100 K, and relaxed it. r²SCAN at 500 eV (PAW, Γ point, dipole correction) then relaxed it for up to 12 steps, towards 0.12 eV/Å. Atoms tagged 0 stayed where the potentials put them, and those tagged 2 moved as one body. The undoped stacks' and crystalline oxides' values were calculated beforehand in the DFT code, with the same PAW files. A threshold shift is the vacuum step of a blank, which is the same stack with a layer of HfO₂, less this stack's.", "check_against_measurements": "This method missed its check: for six elements, differences between mean shifts were 0.32 V off, where 0.25 was allowed and predicting no change gives 0.44. That supports a large change's direction, and not its size. The other quantities are unchecked. No measured shift was compared for Ge.", "limits": "There is no silicon channel, gate metal or fixed charge, and the layer was put at the interface by hand. The potentials have no explicit long-range electrostatics. PET-MAD's energies favour large dipoles more than r²SCAN's do, so it probably exaggerates differences between layers. The slab's free faces can set its gap. The melt's height is fixed by an assumed volume for each oxide, which the added thickness mostly repeats.", "note": "This is one small glass. Its step scatters from glass to glass by 0.6 to 1.2 V, depending on the layer, so only the mean of many is a prediction. A state's shares are as the DFT code divides it among the atoms, and another division would give other shares.", "zero_of_the_shifts": "The blank only adds HfO₂ to HfO₂, which should shift nothing, yet its vacuum step lies 0.26 ± 0.05 V from that of the stack with no layer, for an unknown cause. So the zero of these shifts is unsure by about that much, and those from the blank were mostly more negative than the measured ones.", "threshold_shift_of_all_cells_V": {"mean": -0.305, "standard_error": 0.086, "cells": 127, "mean_from_the_stack_with_no_layer": -0.042}, "r2SCAN": {"vacuum_step_hafnia_less_silica_eV": 0.951, "slab_gap_eV": 2.736, "highest_filled_state_shares": {"O": 0.95, "Si": 0.0, "Hf": 0.05, "Mg": 0.0, "Ge": 0.0}, "lowest_empty_state_shares": {"O": 0.61, "Si": 0.37, "Hf": 0.0, "Mg": 0.02, "Ge": 0.0}, "threshold_shift_V": -2.218, "largest_force_left_eV_per_angstrom": 0.083, "dopants": {"Ge": {"effective_coordination_number": 4.33, "oxygen_bond_angstrom": 1.788, "share_of_its_oxygens_on_Si": 0.22, "share_of_its_oxygens_on_Hf": 0.78}, "Mg": {"effective_coordination_number": 4.22, "oxygen_bond_angstrom": 2.012, "share_of_its_oxygens_on_Si": 0.7, "share_of_its_oxygens_on_Hf": 0.39}}, "Si_O_Si_bridges": 43, "oxygens_on_one_Si": 11, "O_O_bonds": 0}, "structure_from_the_learned_potentials": {"cell_angstrom": [10.5, 10.5, 28.0], "elements": "O O Si O O O O O O Si Si O Si Si Si O O O Si O O O Si O O O Si Si O O Si O O O Si O Si O O Si O O O O O Si O Si O Si Si O O Si Si Si O O O O O Si O O O O Si Si O O O O Hf O O Hf Hf O O Hf O O O Hf O O O O O O O O O Hf O O O Hf Hf O O Hf O Hf O O Hf O Hf O Hf O O O Hf O Hf Hf O O O O O Hf Hf O Hf Hf Hf Hf O O O O O O Hf O O O O Hf O O Mg O O O Mg Mg O O Ge O O O Mg O Mg O Ge Mg", "tags": "011110111000001011111011111000010110111000100010011000110110111011010101211221211111222112112222112221111222212121111222221121121111112211222222111111111111111111", "positions_angstrom": [[4.499, 5.243, 7.894], [2.094, 2.773, 9.595], [10.029, 2.216, 13.577], [8.212, 0.235, 10.597], [3.188, 0.987, 14.372], [5.368, 9.921, 7.724], [6.021, 5.293, 12.395], [2.143, 3.943, 12.125], [10.43, 6.829, 9.581], [0.792, 3.009, 8.545], [7.914, 2.068, 6.27], [8.447, 5.785, 8.404], [2.76, 0.124, 5.53], [0.438, 2.083, 5.76], [8.811, 6.697, 9.695], [2.792, 8.955, 5.117], [1.792, 9.961, 12.772], [0.216, 9.947, 10.409], [0.404, 10.266, 12.03], [8.111, 6.169, 11.049], [4.295, 9.205, 14.016], [0.823, 3.657, 5.375], [3.605, 8.281, 10.559], [5.863, 0.953, 9.748], [8.472, 8.326, 9.726], [7.225, 2.552, 11.305], [2.952, 3.306, 10.865], [3.788, 9.513, 7.918], [1.086, 4.467, 7.826], [6.609, 2.054, 5.265], [2.963, 7.455, 5.948], [4.455, 7.062, 9.898], [4.731, 3.863, 5.64], [0.645, 1.923, 14.599], [3.89, 5.632, 9.34], [4.02, 1.155, 5.112], [1.228, 6.552, 10.462], [2.1, 7.841, 10.923], [4.316, 9.122, 11.687], [8.201, 5.135, 6.947], [9.337, 1.757, 5.517], [6.716, 5.608, 6.378], [5.973, 0.266, 12.157], [8.079, 3.522, 6.975], [2.84, 0.066, 7.149], [6.01, 0.874, 8.14], [4.178, 4.368, 10.343], [5.057, 2.26, 5.798], [9.622, 5.495, 6.177], [0.913, 4.744, 12.866], [6.896, 1.007, 11.065], [3.342, 8.028, 7.425], [1.396, 0.926, 5.07], [5.08, 5.308, 6.365], [2.816, 9.922, 14.124], [7.059, 6.481, 12.364], [7.493, 1.018, 7.461], [10.356, 1.299, 12.174], [8.49, 1.896, 13.885], [1.676, 6.366, 5.964], [2.287, 5.73, 9.557], [5.67, 9.246, 13.002], [9.994, 3.076, 9.438], [4.261, 6.503, 5.567], [3.46, 9.585, 9.507], [7.887, 6.663, 13.728], [0.707, 5.04, 6.314], [9.162, 9.435, 10.65], [0.707, 1.94, 7.342], [10.114, 3.7, 12.78], [5.08, 1.998, 7.411], [6.39, 7.991, 12.177], [9.118, 4.617, 21.391], [5.658, 2.061, 18.786], [0.361, 9.875, 17.447], [3.867, 2.03, 22.496], [7.367, 2.031, 22.498], [2.164, 2.157, 19.16], [5.616, 5.979, 22.871], [2.209, 8.725, 17.46], [3.958, 7.728, 17.222], [5.663, 7.403, 19.073], [9.446, 7.381, 15.644], [8.969, 8.886, 17.292], [0.363, 8.753, 21.115], [9.119, 3.174, 22.92], [3.866, 8.752, 21.112], [3.443, 2.195, 16.962], [5.556, 10.065, 19.259], [3.87, 6.031, 20.913], [7.48, 4.897, 17.222], [7.983, 2.049, 16.825], [7.361, 8.751, 21.113], [9.111, 9.865, 21.398], [7.364, 6.032, 20.913], [9.112, 0.731, 22.871], [2.076, 4.854, 19.33], [0.467, 6.26, 18.827], [5.614, 9.869, 21.401], [7.371, 3.502, 21.105], [2.116, 3.172, 22.914], [0.34, 0.972, 18.832], [3.511, 4.917, 17.27], [7.551, 0.794, 15.286], [0.462, 4.808, 17.312], [0.367, 6.033, 20.911], [5.619, 4.619, 21.39], [5.615, 0.734, 22.877], [0.363, 7.276, 22.501], [7.216, 10.154, 17.172], [3.865, 7.277, 22.501], [9.139, 4.874, 19.227], [9.111, 8.42, 22.925], [5.614, 4.966, 19.304], [9.109, 3.654, 17.447], [2.28, 10.1, 19.098], [7.289, 6.113, 18.776], [0.365, 2.029, 22.495], [2.114, 5.977, 22.868], [3.869, 3.501, 21.103], [2.115, 0.73, 22.868], [0.363, 0.782, 20.912], [4.178, 10.326, 17.003], [7.394, 1.116, 18.747], [7.361, 7.276, 22.502], [9.199, 10.016, 15.409], [2.119, 3.582, 17.697], [2.114, 9.864, 21.396], [5.631, 8.785, 17.666], [3.932, 6.134, 18.751], [9.356, 4.714, 15.53], [9.004, 10.103, 19.14], [9.119, 2.192, 19.062], [9.272, 7.37, 18.605], [3.872, 0.782, 20.914], [2.114, 8.42, 22.924], [3.944, 1.08, 18.832], [1.088, 7.08, 16.838], [7.362, 0.782, 20.915], [0.367, 3.502, 21.101], [5.612, 8.423, 22.93], [2.118, 4.616, 21.39], [9.115, 5.979, 22.869], [5.617, 3.176, 22.916], [0.464, 0.466, 15.8], [2.125, 7.424, 19.062], [9.564, 9.212, 12.312], [0.612, 5.913, 11.796], [5.589, 3.64, 11.688], [4.228, 0.433, 10.956], [7.198, 7.59, 17.028], [1.164, 5.422, 14.307], [0.131, 5.977, 15.715], [5.728, 1.581, 15.155], [3.979, 2.233, 11.471], [0.426, 2.2, 17.22], [8.623, 8.495, 14.125], [1.929, 9.453, 15.378], [7.842, 6.039, 15.618], [6.845, 9.537, 14.164], [4.205, 1.193, 15.782], [9.197, 2.872, 11.081]]}, "structure_after_r2SCAN": {"cell_angstrom": [10.5, 10.5, 28.0], "elements": "O O Si O O O O O O Si Si O Si Si Si O O O Si O O O Si O O O Si Si O O Si O O O Si O Si O O Si O O O O O Si O Si O Si Si O O Si Si Si O O O O O Si O O O O Si Si O O O O Hf O O Hf Hf O O Hf O O O Hf O O O O O O O O O Hf O O O Hf Hf O O Hf O Hf O O Hf O Hf O Hf O O O Hf O Hf Hf O O O O O Hf Hf O Hf Hf Hf Hf O O O O O O Hf O O O O Hf O O Mg O O O Mg Mg O O Ge O O O Mg O Mg O Ge Mg", "tags": "011110111000001011111011111000010110111000100010011000110110111011010101211221211111222112112222112221111222212121111222221121121111112211222222111111111111111111", "positions_angstrom": [[4.499, 5.243, 7.894], [2.159, 2.726, 9.507], [10.426, 1.988, 13.533], [8.443, 0.152, 10.596], [3.655, 0.703, 14.259], [5.368, 9.921, 7.724], [6.197, 5.127, 12.34], [2.391, 3.856, 12.033], [10.562, 6.67, 9.564], [0.792, 3.009, 8.545], [7.914, 2.068, 6.27], [8.447, 5.785, 8.404], [2.76, 0.124, 5.53], [0.438, 2.083, 5.76], [8.944, 6.609, 9.704], [2.792, 8.955, 5.117], [2.117, 9.76, 12.705], [0.45, 9.812, 10.337], [0.723, 10.081, 11.967], [8.308, 5.999, 11.037], [4.65, 8.89, 13.956], [0.823, 3.657, 5.375], [3.72, 8.183, 10.531], [6.014, 0.862, 9.751], [8.652, 8.237, 9.753], [7.361, 2.411, 11.337], [3.099, 3.175, 10.752], [3.788, 9.513, 7.918], [1.086, 4.467, 7.826], [6.609, 2.054, 5.265], [2.963, 7.455, 5.948], [4.557, 6.966, 9.864], [4.731, 3.863, 5.64], [1.06, 1.659, 14.524], [3.987, 5.532, 9.376], [4.02, 1.155, 5.112], [1.34, 6.42, 10.483], [2.217, 7.722, 10.887], [4.527, 8.945, 11.63], [8.201, 5.135, 6.947], [9.337, 1.757, 5.517], [6.716, 5.608, 6.378], [6.2, 0.063, 12.13], [8.079, 3.522, 6.975], [2.84, 0.066, 7.149], [6.01, 0.874, 8.14], [4.356, 4.218, 10.265], [5.057, 2.26, 5.798], [9.622, 5.495, 6.177], [1.176, 4.589, 12.83], [7.086, 0.867, 11.052], [3.342, 8.028, 7.425], [1.396, 0.926, 5.07], [5.08, 5.308, 6.365], [3.191, 9.66, 14.046], [7.264, 6.283, 12.348], [7.493, 1.018, 7.461], [10.75, 1.134, 12.098], [8.888, 1.628, 13.797], [1.676, 6.366, 5.964], [2.395, 5.562, 9.616], [6.009, 9.029, 12.981], [10.034, 3.055, 9.487], [4.261, 6.503, 5.567], [3.52, 9.524, 9.516], [8.131, 6.424, 13.688], [0.707, 5.04, 6.314], [9.396, 9.346, 10.638], [0.707, 1.94, 7.342], [10.426, 3.5, 12.78], [5.08, 1.998, 7.411], [6.642, 7.794, 12.1], [9.618, 4.218, 21.303], [6.154, 1.692, 18.687], [0.828, 9.556, 17.373], [4.366, 1.631, 22.409], [7.866, 1.632, 22.411], [2.655, 1.804, 19.075], [6.115, 5.58, 22.784], [2.67, 8.38, 17.392], [4.421, 7.395, 17.158], [6.15, 7.042, 18.981], [9.887, 7.071, 15.515], [9.448, 8.55, 17.221], [0.862, 8.355, 21.027], [9.619, 2.776, 22.833], [4.366, 8.354, 21.024], [3.91, 1.85, 16.872], [6.047, 9.696, 19.164], [4.37, 5.632, 20.825], [7.969, 4.535, 17.148], [8.486, 1.708, 16.76], [7.86, 8.353, 21.026], [9.61, 9.467, 21.31], [7.864, 5.634, 20.825], [9.611, 0.332, 22.783], [2.572, 4.495, 19.236], [0.957, 5.907, 18.764], [6.114, 9.47, 21.313], [7.87, 3.104, 21.017], [2.615, 2.774, 22.826], [0.843, 0.637, 18.762], [3.983, 4.587, 17.162], [8.002, 0.504, 15.241], [0.945, 4.475, 17.22], [0.866, 5.635, 20.824], [6.118, 4.22, 21.302], [6.115, 0.335, 22.79], [0.863, 6.877, 22.413], [7.687, 9.814, 17.074], [4.364, 6.878, 22.413], [9.636, 4.503, 19.141], [9.61, 8.022, 22.838], [6.101, 4.596, 19.2], [9.598, 3.314, 17.387], [2.786, 9.741, 18.993], [7.759, 5.739, 18.703], [0.864, 1.631, 22.407], [2.614, 5.578, 22.78], [4.368, 3.102, 21.015], [2.614, 0.332, 22.78], [0.862, 0.383, 20.824], [4.686, 9.99, 16.874], [7.884, 0.741, 18.69], [7.861, 6.878, 22.414], [9.642, 9.712, 15.314], [2.604, 3.242, 17.611], [2.614, 9.466, 21.308], [6.11, 8.424, 17.576], [4.418, 5.778, 18.665], [9.815, 4.405, 15.445], [9.473, 9.722, 19.05], [9.618, 1.828, 18.991], [9.763, 7.002, 18.49], [4.372, 0.383, 20.826], [2.614, 8.021, 22.836], [4.439, 0.723, 18.756], [1.528, 6.772, 16.764], [7.862, 0.384, 20.827], [0.866, 3.104, 21.013], [6.111, 8.025, 22.842], [2.618, 4.218, 21.302], [9.614, 5.58, 22.782], [6.117, 2.778, 22.828], [0.891, 0.193, 15.741], [2.597, 7.079, 18.983], [9.856, 9.063, 12.263], [0.745, 5.782, 11.823], [5.708, 3.474, 11.695], [4.402, 0.268, 11.048], [7.677, 7.243, 16.94], [1.582, 5.221, 14.241], [0.563, 5.685, 15.667], [6.186, 1.31, 15.063], [4.106, 2.084, 11.359], [0.918, 1.861, 17.134], [8.995, 8.208, 14.08], [2.335, 9.192, 15.304], [8.27, 5.709, 15.548], [7.227, 9.297, 14.079], [4.679, 0.866, 15.691], [9.326, 2.771, 11.18]]}, "run_times": ["melt and quench of 2 cells with the learned potential PET-MAD, 64 runs (162 atoms): 1,965 to 5,062 s each on 4 vCPUs (AMD EPYC, Intel Xeon).", "r²SCAN relaxation, 128 runs (162 atoms): 95 to 1,274 s each on 16 vCPUs (AMD EPYC, Intel Xeon).", "HSE06 single point, 3 runs (162 atoms): 422 to 584 s each on 16 vCPUs (AMD EPYC)."]}